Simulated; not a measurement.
{"formula": "Sc7Cl12", "space_group": "R3", "property": "relaxed structure and formation energy", "method": {"name": "r²SCAN", "program": "dft", "known_error": "On oxides and halides in our tests, it missed measured formation enthalpies by 0.07 eV per atom and volumes by 1% on average. Its competing phases and elements may have used any of our builds. Put on one zero, their energies agreed within 0.13 meV per atom in nine of ten, but about one magnetic run in fifty ended in another state."}, "notes": ["The hull is built from a list of measured and predicted phases of these elements, in the same method. Most of those were relaxed by a learned potential and then loosely by DFT, which in a few left the potential's cell as it was.", "In our tests the cohesive energies of 22 transition metals missed by 0.4 eV per atom on average, and a compound carries its elements' errors in proportion.", "A label such as Sc1 counts that element's sites, in the structure's order.", "The formation energy is relative to hcp Sc (ferromagnetic in r²SCAN, unlike the real metal; the moments lower that metal by about 40 meV per Sc atom) and Cl₂ molecules.", "Its gap is called direct or indirect in the zone of the magnetic cell, which is twice as large as the crystal's primitive cell and folds its bands.", "r²SCAN can choose the wrong magnetic order, or give one to a crystal that really has none."], "caution": "Some of these results are doubtful; see the notes after them.", "values": {"formation_energy_eV_per_atom": -2.101, "energy_above_hull_meV_per_atom": 22, "cohesive_energy_eV_per_atom": 4.4, "band_gap_eV": 0.62, "gap_is_direct": false, "least_direct_gap_eV": 0.64, "density_g_per_cm3": 2.82, "volume_Å3_per_atom": 22.97, "magnetic_order": "antiferromagnetic", "kind_of_order_is_decided_in_this_method": true, "net_moment_μB_per_formula_unit": 0.0, "dimensions_of_bonding": 3, "is_polar": true, "nearest_neighbours_Å": {"Sc–Cl": 2.52}, "neighbours": {"Sc1": "6 Cl (3 at 2.52 and 3 at 2.60 Å) [ScCl₆ octahedron, angles 85 to 96°]", "Sc2 and Sc3": "5 Cl at 2.54 to 2.77 Å and 4 Sc at 3.22 to 3.31 Å [ScCl₅ square pyramid]", "Cl1 and Cl3": "3 Sc at 2.54 to 2.77 Å", "Cl2 and Cl4": "3 Sc at 2.52 to 2.62 Å"}, "lowest_mixture_of_other_formulas": [{"formula": "Sc2Cl3", "space_group": "Pbam", "share_of_atoms": 0.789, "formation_energy_eV_per_atom": -2.037, "structure_is_from": "our own calculations"}, {"formula": "ScCl3", "space_group": "R-3", "share_of_atoms": 0.21, "formation_energy_eV_per_atom": -2.446, "structure_is_from": "the Materials Project"}], "energy_above_that_mixture_meV_per_atom": 22}, "structure": {"cell": {"a": 13.04, "c": 8.891}, "sites": [["Sc", "3a", 0, 0, 0], ["Sc", "9b", 0.0429, 0.8837, 0.3288], ["Sc", "9b", 0.1636, 0.0444, 0.6254], ["Cl", "9b", 0.0234, 0.439, 0.139], ["Cl", "9b", 0.0482, 0.875, 0.8163], ["Cl", "9b", 0.1032, 0.7466, 0.1521], ["Cl", "9b", 0.1861, 0.0519, 0.1449]], "relaxed_in": "r²SCAN", "before_relaxation": {"source": "a calculated one from the Materials Project", "space_group": "R-3", "cell": {"a": 13.071, "c": 9.005}, "sites": [["Sc", "3a", 0, 0, 0], ["Sc", "18f", 0.0432, 0.1609, 0.3552], ["Cl", "18f", 0.0221, 0.5845, 0.1593], ["Cl", "18f", 0.0496, 0.1775, 0.8329]]}}, "notes_on_the_results": {"notes": ["DFT reaches this structure both by itself and after a learned potential has taken the relaxation's first steps. No distortion of lower symmetry was looked for, except any that an order of spins or orbitals brings, so the crystal may be unstable against one.", "The crystal's relaxation began in space group R-3 with 19 atoms in the primitive cell, and didn't keep that symmetry.", "Through its 6 Cl, Sc1 shares edges with 6 Sc. Through their 5 Cl, Sc2 and Sc3 each share edges with 2 Sc, and corners with 6 Sc (Sc–Cl–Sc 76 to 176°).", "Another structure of this formula, one from the Materials Project in space group R-3, lies 1 meV per atom above the crystal, which counts as a tie, and has nearly the same volume.", "Without a U, the gap in r²SCAN of a compound with moments on an open d shell can be several times too narrow."]}, "run_times": {"relaxation_and_ground_state": ["r²SCAN single point (19 atoms, 3×3×3 k-mesh, spin-polarised): 46 s on 4 vCPUs (AMD EPYC).", "r²SCAN single point, 7 runs (spin-polarised, light settings): from 26 s (38 atoms, 3×3×3 k-mesh) to 57 s (19 atoms, 54 k-points) on 16 vCPUs (AMD EPYC), summing to 4.8 min.", "r²SCAN relaxation, 3 runs (spin-polarised): from 11 s (19 atoms, 32 k-points, 3 steps) to 52 s (38 atoms, 3×3×3 k-mesh, 10 steps) on 16 vCPUs (AMD EPYC), summing to 82 s.", "r²SCAN single point, 17 runs (spin-polarised): from 9 s (19 atoms, 54 k-points, light settings) to 43 s (38 atoms, 54 k-points) on 16 vCPUs (AMD EPYC), summing to 6.0 min.", "r²SCAN single point, 2 runs (19 atoms): 15 s (54 k-points, light settings) and 22 s (3×3×3 k-mesh, spin-polarised) on 4 vCPUs (AMD EPYC).", "r²SCAN single point with band energies, 2 runs (38 atoms, 54 k-points, spin-polarised): 50 s (bands at 10 k-points) and 69 s (bands at 27 k-points) on 16 vCPUs (AMD EPYC).", "Together these used 3.9 vCPU-hours."]}}